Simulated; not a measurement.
{"formula": "InTe", "space_group": "R-3m", "property": "phonon spectrum", "method": {"name": "harmonic phonons by finite displacements in r²SCAN+rVV10", "program": "The DFT code for the forces and phonopy 4.13 for the interpolation, with our own scripts for the force constants and sums", "known_error": "In our tests of r²SCAN on insulators without moments, the highest optical frequency at Γ, without any longitudinal shift, was typically 1.3% from the measured one (91 crystals) and the entropy at 298 K 1.2% (62), with nine in ten within about 6 and 4%, but one soft polar mode was 30% too low."}, "notes": ["The force constants are from frozen waves at 4 distinct wavevectors, on a superlattice that is at least 8 Å across.", "The LO–TO splitting is from Born charges and ε∞ found by perturbation theory with r²SCAN.", "The sums over the modes are given whether or not the crystal survives to each temperature, and leave out anharmonicity and thermal expansion.", "An instability between the calculated wavevectors could be missed, as could a weak one to a uniform strain.", "The Debye temperature is that of a Debye spectrum with the same mean frequency, and can lie far from the usual one, which rests on the sound waves.", "The dispersion's lines are in the reciprocal axes of the conventional cell, and run from Γ up to the wave that doubles the primitive cell. A point with * is interpolated, which is least sure for the lowest branches, and can make a real mode imaginary. At ζ = 0 the longitudinal modes have their shift for that direction. On a superlattice under 10 Å across, a low mode with * can be off by half or more, as one was in our test of HfVGe.", "Wavevectors q are in the reciprocal axes of the conventional cell.", "The values leave out spin–orbit coupling.", "The remaining notes are on the crystal's structure and ground state.", "Without spin–orbit coupling, a narrow gap in r²SCAN+rVV10 of a compound of Sb, Te, Hg or Tl can be too wide as well as too narrow."], "caution": "Some of these results are doubtful; see the notes after them.", "values": {"has_imaginary_modes": false, "highest_frequency_cm-1": 207, "optical_frequencies_at_gamma_cm-1": [35, 35, 90, 140, 140, 143, 143, 156, 206], "frequencies_at_zone_boundary_cm-1": {"q = (0, 0, 3/2)": [17, 17, 30, 32, 32, 85, 139, 139, 144, 144, 160, 207], "q = (0, 1/2, 1)": [35, 39, 48, 50, 74, 108, 139, 145, 146, 153, 159, 204], "q = (1/2, 0, 1/2)": [35, 36, 46, 52, 78, 106, 140, 144, 147, 156, 157, 204]}, "dispersion_cm-1": {"(ζ, 0, 0)": {"ζ = 0": [0, 0, 0, 35, 35, 90, 140, 140, 143, 156, 167, 206], "ζ = 3/8*": [34, 35, 46, 50, 76, 101, 140, 144, 145, 154, 161, 204], "ζ = 3/4*": [29, 29, 42, 45, 71, 89, 139, 144, 147, 154, 158, 204], "ζ = 9/8*": [21, 25, 32, 36, 46, 86, 139, 144, 144, 150, 159, 206], "ζ = 3/2": [35, 39, 48, 50, 74, 108, 139, 145, 146, 153, 159, 204]}, "(ζ, ζ, 0)": {"ζ = 0": [0, 0, 0, 35, 35, 90, 140, 140, 143, 156, 167, 206], "ζ = 1/6*": [25, 39, 45, 53, 66, 91, 142, 144, 147, 151, 162, 204], "ζ = 1/4*": [33, 40, 45, 68, 75, 98, 144, 146, 149, 151, 156, 203], "ζ = 1/3*": [32, 40, 40, 80, 80, 98, 143, 148, 148, 152, 153, 203], "ζ = 1/2": [35, 39, 48, 50, 74, 108, 139, 145, 146, 153, 159, 204]}, "(0, 0, ζ)": {"ζ = 0": [0, 0, 0, 35, 35, 90, 140, 140, 143, 143, 160, 206], "ζ = 3/8*": [6, 6, 11, 35, 35, 90, 139, 139, 143, 143, 160, 206], "ζ = 3/4*": [11, 11, 20, 34, 34, 88, 139, 139, 143, 143, 160, 206], "ζ = 9/8*": [15, 15, 27, 32, 32, 86, 139, 139, 143, 143, 161, 207], "ζ = 3/2": [17, 17, 30, 32, 32, 85, 139, 139, 144, 144, 160, 207]}}, "density_of_states": {"bin_width_cm-1": 20, "percent_of_modes": [1, 17, 14, 9, 6, 2, 3, 36, 2, 0, 8]}, "mean_frequency_cm-1": 106, "mean_frequency_by_element_cm-1": {"In": 113, "Te": 100}, "debye_temperature_of_the_mean_frequency_K": 204, "widest_gap_cm-1": 36, "branch_groups": [{"branches": 6, "range_cm-1": [0, 108], "kinetic_energy_percent": {"Te": 56, "In": 44}}, {"branches": 5, "range_cm-1": [139, 167], "kinetic_energy_percent": {"In": 50, "Te": 50}}, {"branches": 1, "range_cm-1": [203, 207], "kinetic_energy_percent": {"In": 84, "Te": 16}}], "zero_point_energy_meV_per_atom": 19.8, "vibrational_free_energy_meV_per_atom": {"50 K": 18, "100 K": 9, "200 K": -22, "298 K": -65, "600 K": -241, "1000 K": -534}, "vibrational_entropy_J_per_K_mol_atoms": {"50 K": 10.3, "100 K": 21.8, "200 K": 37.1, "298 K": 46.7, "600 K": 63.9, "1000 K": 76.5}, "isochoric_heat_capacity_J_per_K_mol_atoms": {"50 K": 13.0, "100 K": 20.0, "200 K": 23.5, "298 K": 24.3, "600 K": 24.8, "1000 K": 24.9}, "isochoric_specific_heat_at_298_K_J_per_g_K": 0.2, "mean_on_site_force_constant_N_per_m": {"In": 111, "Te": 94}, "rms_displacement_along_one_axis_at_298_K_Å": {"In": 0.147, "Te": 0.141}, "rms_displacement_along_one_axis_at_0_K_Å": {"In": 0.046, "Te": 0.044}, "rms_displacement_by_axis_at_298_K_Å": {"In": {"c": 0.157, "perpendicular to c": 0.141}, "Te": {"c": 0.159, "perpendicular to c": 0.131}}}, "measured": ["Measured on InTe (I4/mcm): Debye temperature 169 K (single crystal, calorimetric, T^3 term of the specific heat).", "Measured on InTe (I4/mcm): heat capacity 50.68 J/(mol K) (298.15 K, adiabatic calorimetry).", "Measured on InTe (I4/mcm): standard entropy 102 J/(mol K) (298.15 K, adiabatic calorimetry).", "Measured on InTe (I4/mcm): standard entropy 105.7 J/(mol K) (298 K).", "Measured on InTe (I4/mcm): standard entropy 25.26 cal/(mol K) (298 K)."], "structure": {"cell": {"a": 4.317, "c": 26.71}, "sites": [["In", "6c", 0, 0, 0.052], ["Te", "6c", 0, 0, 0.2298]], "relaxed_in": "r²SCAN+rVV10", "starting_structure": "a calculated one from the Alexandria database"}, "ground_state": {"method": "r²SCAN+rVV10", "program": "dft", "energy_above_hull_meV_per_atom": 0, "magnetic_order": "none"}, "notes_on_the_results": {"notes": ["The optical frequencies at Γ are without the shift of the longitudinal modes, which takes none above the highest.", "The zone's boundary is listed only where a wave doubles the cell. The softest mode there has 52% of its kinetic energy on Te and 48% on In, and moves the atoms mostly perpendicular to c.", "The displacements are rough, since they rest on long waves that slide layers, chains or molecules past one another."]}, "run_times": {"this_property": ["r²SCAN+rVV10 single point (4 atoms, 400 k-points): 16 s on 4 vCPUs (AMD EPYC).", "r²SCAN+rVV10 single point, 14 runs: from 9 s (4 atoms, 400 k-points) to 24 s (8 atoms, 200 k-points) on 16 vCPUs (AMD EPYC), summing to 4.2 min.", "r²SCAN DFPT permittivity and Born charges with their ground state (4 atoms, 338 k-points, further k-points of its own for the field's response): 43 s on 16 vCPUs (AMD EPYC).", "phonopy, phonon spectrum and thermal properties from given force constants (4 atoms): 1 s on 4 vCPUs (Intel Xeon).", "phonopy, phonon density of states from given force constants (4 atoms): 1 s on 4 vCPUs (Intel Xeon).", "phonopy, phonon dispersion from given force constants (4 atoms): 1 s on 4 vCPUs (Intel Xeon).", "Together these used 80 vCPU-minutes."]}}